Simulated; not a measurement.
{"step": "ZnO* → Zn* + O*", "face": "Ru(0001)", "about": "Part of a network of reactions for the thermal atomic layer deposition of Ru on itself. The slab was cut from the crystal at rev-vdW-DF2's lattice (a = 2.711, c = 4.276 Å), and is 6.4 Å thick, with its lowest 50% of atoms held. In rev-vdW-DF2's tests of this slab with Cl, CO and an adatom, a finer k-mesh than the energies' moved an energy of adsorption by up to 0.01 eV (0.5%), a wider cell (where the site was the same) by 0.01 eV (0.6%), and more held layers by 0.07 eV (3.3%), where the percentages are of those energies' mean size.", "method": "Plane-wave PAW DFT in our DFT code. rev-vdW-DF2 made the structures and vibrations, from starts that learned potentials proposed, and r²SCAN+rVV10, optB88-vdW and RPBE are single points on those structures. optB88-vdW is close kin to rev-vdW-DF2, so their agreement shows little, and RPBE has no dispersion, so it binds large fragments too weakly. A star marks what is adsorbed. Each fragment is alone in its cell on a clean face, where a film that grows is crowded and rough. Energies are electronic, with no zero-point energy unless they say so. The slab is Ru64, with its lowest 32 atoms held, in a cell of 1.02 nm² by 22.5 Å, with a dipole correction. Its k-mesh is 2×2 shifted for structures and 3×3 shifted for energies, which are extrapolated from a Gaussian smearing of 0.2 eV. Each energy had a search for lower electronic states. rev-vdW-DF2's also tested for a magnet, and the other methods have spin only where it found one. Wavenumbers are with the slab held still, so by the reduced mass the stretch of a bond to one of its atoms is too low, by up to about half where that atom is much the lighter. Reactants and products are each at their lowest found, and apart, from runs that aren't among those timed here. Atoms count as bonded within 1.22 times the sum of their covalent radii plus 0.1 Å, and hollows of different stacking aren't told apart.", "search": "The learned potential PET-MAD began 18 scans and 40 guesses with the bonds half made, and refined the lowest, which it also tried at 24 other places. Another learned potential climbed from 32 copies of the lowest tops. DFT tried 2 of the lowest paths, and a lower one may exist. Moves between sites and conformers are taken to be faster than the step. One calculator jumped between all these structures, which is the likely cause of any warning on its trajectory's energy.", "known_errors": ["Against 15 barriers of small molecules on Ru, Rh, Ir and NiAl, derived from measurements (three are those of functionals that match molecular beams, one of them RPBE), the mean absolute error was 0.41 eV (46% of the mean size) in rev-vdW-DF2, 0.50 (55%) in r²SCAN+rVV10, 0.35 (39%) in optB88-vdW and 0.16 (18%) in RPBE. On average rev-vdW-DF2 put the 7 from the gas 0.56 eV (77%) too low, the 5 splittings on the surface 0.29 eV (31%) too low and the 3 recombinations 0.28 eV (22%) too high. In rev-vdW-DF2, 29 differences between them of over 0.2 eV (0.87 on average) were 58% off, and 86% had the right sign. So rev-vdW-DF2 missed our pass mark (0.2 eV and 25%, with differences under 50% off and 85% right in sign). RPBE met it. Trends between faces are barely tested. No measured case had a halogen, a precursor or a large ligand, or was on Mo or a silicide.", "In all 26 whole reactions that were checked against tabulated enthalpies (of metal halides, carbonyls and RuO₄), all four methods put the way from the gaseous precursor to the film too far uphill, by a mean 1.6 to 1.9 eV a molecule (47% to 57% of the mean size). Their spread doesn't show this error, and how it's shared among the steps is unknown.", "A random 162 steps were searched again on PET-MAD alone, about three times as hard and from another seed. In rev-vdW-DF2 its top was over 0.1 eV lower (about 14% of a typical barrier) in 24, and that much higher in 11. Only 10 of the lower ones were converged saddles that lead to the products, and those were at most 0.5 eV lower.", "As a test of the program alone, VASP made r²SCAN+rVV10 single points on the same structures for 1099 steps of smaller fragments without spin. Its barriers differed from our DFT code's by a mean 0.004 eV (0.6% of their mean size), and by at most 0.03."], "outcome": "On the lowest proposed path DFT found no saddle, and its start relaxed straight to the products. The top is no stationary point: DFT relaxed it with its reacting coordinates held where PET-MAD's path was highest, and with springs on any other bond within the adsorbate that was about to part.", "rates": {"about": "By transition-state theory, at kT/h over the highest in free energy of the top and the two sides, with no tunnelling, diffusion or count of equivalent paths. Where two fragments meet, a constant is per site, and is to be multiplied by both coverages. The adsorbate's atoms vibrate harmonically on a rigid slab, with imaginary modes and those under 50 cm⁻¹ raised to that, which understates the entropy of what is loosely bound.", "°C": [200, 300, 400], "backward": {"rev-vdW-DF2_zero_point_change_to_the_top_eV": -0.01, "rev-vdW-DF2_prefactor_over_the_top_at_300_°C_per_s": "2.6e+12", "log10_rate_constant_per_s": {"rev-vdW-DF2": [6.9, 7.9, 8.6], "r²SCAN+rVV10": [6.6, 7.7, 8.4], "optB88-vdW": [7.1, 8.0, 8.7], "RPBE": [6.9, 7.9, 8.6], "range": [0.5, 0.3, 0.3], "range_without_RPBE": [0.5, 0.3, 0.3]}}}, "in_rev-vdW-DF2": {"apart": {"Zn*": "Zn to 3 Ru", "O*": "O to 3 Ru"}, "along_the_path": {"top": {"eV_against_the_top_on_the_structures_mesh": 0.0, "parting_Zn1–O2_Å": 2.3, "bonded": "Zn to 3 Ru; O to 3 Ru"}, "after": {"eV_against_the_top_on_the_structures_mesh": -0.47, "parting_Zn1–O2_Å": 4.28, "bonded": "Zn to 3 Ru; O to 3 Ru"}}, "at_the_top": {"bonds_to_the_slab_Å": {"Zn1–Ru(s)": [2.47, 2.81, 2.87], "O2–Ru(s)": [2.0, 2.05, 2.05]}, "own_bonds_Å": {"Zn1–O2": 2.3}, "bader_charge_e": -0.59, "bader_charges_e": {"Zn1": 0.34, "O2": -0.94}, "work_function_eV": {"clean": 5.3, "with_it": 4.87}, "d_band_centre_of_the_bonded_atoms_when_clean_eV": -1.46, "largest_move_of_a_slab_atom_Å": 0.12, "wavenumbers_cm-1": "21i 71 159 328 376 400", "structure_Å": "Zn1 0.00 0.00 2.18; O2 -0.07 2.11 1.26; Ru(s) -0.08 -1.15 0.00; Ru(s) -1.51 1.24 0.07; Ru(s) 1.36 1.25 0.07; Ru(s) -0.07 3.72 0.07"}}, "notes": ["ZnO* has no energy, as it relaxed to Zn* + O*."], "run_times": ["a search for a fragment's poses with the learned potential PET-MAD (66 atoms): 107 s on 16 vCPUs (AMD EPYC).", "a search for a step's saddles with the learned potential PET-MAD (66 atoms): 274 s on 16 vCPUs (AMD EPYC).", "rev-vdW-DF2 search for a saddle and its ends in our DFT code, with the learned potential PET-MAD choosing the steps (66 atoms): 549 s on 16 vCPUs (AMD EPYC).", "rev-vdW-DF2 relaxation of a slab in our DFT code (64 atoms): 29 s on 16 vCPUs (AMD EPYC).", "rev-vdW-DF2 single point on a slab in our DFT code, with a search for lower electronic states, 3 runs (64 to 66 atoms): 16 to 424 s each on 16 vCPUs (AMD EPYC, Intel Xeon).", "r²SCAN+rVV10 single point on a slab in our DFT code, with a search for lower electronic states, 2 runs (64 to 66 atoms): 130 to 206 s each on 16 vCPUs (AMD EPYC).", "optB88-vdW single point on a slab in our DFT code, with a search for lower electronic states, 2 runs (64 to 66 atoms): 32 to 158 s each on 16 vCPUs (AMD EPYC, Intel Xeon).", "RPBE single point on a slab in our DFT code, with a search for lower electronic states, 2 runs (64 to 66 atoms): 24 to 33 s each on 16 vCPUs (AMD EPYC).", "searches for saddles and their ends with a learned potential, and not DFT (66 atoms): 13 s on one shared H100.", "rev-vdW-DF2 force constants of an adsorbate by finite differences in our DFT code (66 atoms): 123 s on 16 vCPUs (AMD EPYC)."]}